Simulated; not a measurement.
{"formula": "NaHf2Te4", "space_group": "P2/m", "property": "electric field gradients and quadrupole couplings", "method": {"name": "r²SCAN+rVV10", "program": "our DFT code", "known_error": "In our tests on 74 crystals, 83 quadrupole couplings of various elements lay typically 10% from the measured ones, and within 25% four times in five, though small ones can be far off."}, "notes": ["The gradients are for atoms at rest. Vzz is the tensor's principal value of largest size. A coupling is the size of eQVzz/h, for the isotope's tabulated quadrupole moment Q (Stone, IAEA, INDC(NDS)-0833, 2021). A site's number counts its element's sites in the structure's order.", "Spin–orbit coupling is left out, which can move the gradients at and beside Hf and Te. In our tests it moved some heavy elements' by next to nothing, and Bi's in Bi₂Se₃ by over half."], "caution": "Some of these results are doubtful; see the notes after them.", "values": {"sites": {"Na": {"Vzz_1e21_V_per_m2": -0.44, "asymmetry": 0.23, "Vzz_axis": "along c", "isotope": "23Na", "quadrupole_coupling_size_MHz": 1.1, "highest_NQR_line_MHz": 0.552}, "Hf1": {"Vzz_1e21_V_per_m2": -10.3, "asymmetry": 0.13, "isotope": "177Hf", "quadrupole_coupling_size_MHz": 840, "highest_NQR_line_MHz": 180}, "Hf2": {"Vzz_1e21_V_per_m2": -10.4, "asymmetry": 0.1, "isotope": "177Hf", "quadrupole_coupling_size_MHz": 850, "highest_NQR_line_MHz": 182}, "Te1": {"Vzz_1e21_V_per_m2": -2.21, "asymmetry": 0.88}, "Te2": {"Vzz_1e21_V_per_m2": 1.85, "asymmetry": 0.63}}}, "structure": {"cell": {"a": 6.925, "b": 4.01, "c": 7.673, "beta": 90.05}, "sites": [["Na", "1a", 0, 0, 0], ["Hf", "1c", 0, 0, 0.5], ["Hf", "1h", 0.5, 0.5, 0.5], ["Te", "2m", 0.3361, 0, 0.2735], ["Te", "2n", 0.17, 0.5, 0.7271]], "relaxed_in": "r²SCAN+rVV10", "starting_structure": "a calculated one from the Alexandria database"}, "ground_state": {"method": "r²SCAN+rVV10", "program": "our DFT code", "energy_above_hull_meV_per_atom": 0, "magnetic_order": "none"}, "repeats": [{"of": "a calculation of field gradients", "report": ["Electric field gradients at Na, by VASP in r²SCAN+rVV10, for the crystal at rest. Vzz is the tensor's principal value of largest size, in 10²¹ V/m², and η its asymmetry. C_Q is the size of eQVzz/h, for ²³Na, which has spin 3/2 and Q = +104 mb. Every atom is held where it was in our DFT code's calculation of the field gradients.", "Na: Vzz = −0.45 along c and η = 0.21, so ²³Na has C_Q = 1.12 MHz and its NQR line at 0.565 MHz.", "Vzz at other sites: Hf1 −9.49, Hf2 −9.75, Te1 −2.46, Te2 −1.95 (with η = 0.92, so of unsure sign).", "Spin–orbit coupling is left out, which can move the gradients at and beside Hf and Te.", "In our tests in r²SCAN, gradients of under 10²¹ V/m² differed between the two codes by 0.09 × 10²¹ or more at one site in ten.", "The number of sites follows from the structure, which the repeat holds, so it isn't checked."]}], "notes_on_the_results": {"notes": ["At Hf1, Hf2, Te1 and Te2, a coarser mesh of k-points may change the gradient by up to a quarter, or by 0.04 × 10²¹ V/m² where it is small.", "Where the asymmetry is near 1, Vzz's sign and axis say little."]}, "run_times": {"this_property": ["Our DFT code, r²SCAN+rVV10 single point with electric field gradients, 2 runs (7 atoms): 19 s (910 k-points) and 50 s (1,800 k-points) on 16 vCPUs (Intel Xeon)."]}}